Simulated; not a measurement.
{"formula": "Ta2NbPd8", "space_group": "C2/m", "property": "orbital make-up of the electronic states", "method": {"name": "r²SCAN, with Löwdin's projections of the states", "program": "our DFT code", "known_error": "In our tests on 61 crystals, our DFT code and VASP agreed within 0.05 eV on a centre and 1 point on a share nine times in ten, but another choice of orbitals often changes a share by 10 to 60% of itself, and typically moves a centre by 0.1 eV, or by 0.3 for an early metal's d and 0.7 for a metal's p."}, "notes": ["Our DFT code projects the states on free atoms' orbitals, made orthogonal by Löwdin's method, and our own script averages over energy, so counts and shares are approximate.", "A shell's centre is the mean energy of the middle 80% of its filled states, over all its element's atoms, and its marks are the means around their 10% and 90% points. Its count includes its share of the bonds, so a formally empty shell has one too.", "Energies are from the Fermi level, and states are counted down to −12 eV, or −17 for Ta 5d and Nb 4d. A shell may have gaps between its marks, so its centre is a mean and needn't be a level. Weight in a distant band can pull a mark far out, and the centre too.", "Densities of states are of both spins, and are converged to about 5%, except beside narrow peaks and in dips. Those at the Fermi level are averaged over about 0.1 eV, so beside a steep edge they take in its tail.", "The rest of the states lies in shells that aren't named, such as most elements' outer s, or in no orbital, as between the atoms. Most metals' empty p shells aren't projected on, so their neighbours' counts and shares take in part of that weight.", "These states are calculated without spin–orbit coupling, which would split Ta 5d."], "structure": {"cell": {"a": 14.078, "b": 3.989, "c": 6.437, "beta": 108.87}, "sites": [["Ta", "4i", 0.2821, 0, 0.3438], ["Nb", "2a", 0, 0, 0], ["Pd", "4i", 0.1016, 0, 0.447], ["Pd", "4i", 0.1795, 0, 0.911], ["Pd", "4i", 0.3565, 0, 0.8055], ["Pd", "4i", 0.4583, 0, 0.2653]], "relaxed_in": "r²SCAN", "starting_structure": "a calculated one from the Alexandria database"}, "values": {"filled_shells": {"Ta 5d": {"electrons_per_atom": 3.7, "centre_eV": -3.29, "lower_mark_eV": -5.7, "upper_mark_eV": -0.5}, "Nb 4d": {"electrons_per_atom": 4.0, "centre_eV": -2.92, "lower_mark_eV": -5.5, "upper_mark_eV": -0.5}, "Pd 4d": {"electrons_per_atom": 9.2, "centre_eV": -3.67, "lower_mark_eV": -5.5, "upper_mark_eV": -1.7}}, "states_at_the_fermi_level_per_eV_per_atom": 0.58, "mean_states_per_eV_per_atom_in_ranges_from_the_fermi_level": {"−1.5 to 0 eV": 0.61, "−0.3 to 0 eV": 0.47, "0 to 0.3 eV": 0.71, "0 to 1.5 eV": 0.72}, "shares_at_the_fermi_level_percent": {"Ta 5d": 33, "Pd 4d": 31, "Nb 4d": 19, "the rest": 17}, "states_at_the_fermi_level_per_eV_per_atom_of_its_element": {"Ta 5d": 1.04, "Nb 4d": 1.21, "Pd 4d": 0.25}}, "ground_state": {"method": "r²SCAN", "program": "our DFT code", "energy_above_hull_meV_per_atom": 74, "magnetic_order": "none"}, "notes_on_the_results": {"notes": ["Within 1.5 eV of the Fermi level the density of states, per eV and atom and averaged over about 0.1 eV, is highest (0.92) at +1.40 eV. Within 1.5 eV of the Fermi level it is lowest (0.44) at −0.40 eV."]}, "run_times": {"this_property": ["Our DFT code, r²SCAN single point with density of states (11 atoms, 486 k-points, 3,179-point k-mesh for the density of states): 2.2 min on 16 vCPUs (Intel Xeon)."]}}